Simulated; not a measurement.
{"formula": "C4H18Cl2CuN10O2", "space_group": "P-1", "property": "relaxed structure and formation energy", "method": {"name": "r²SCAN+rVV10", "program": "dft", "known_error": "On molecular and organic crystals with hydrogen in our tests, none with a Hubbard U, it put 14 formation energies 0.1 eV per atom below their measured enthalpies, and made volumes 5% too small, on average. Its competing phases and elements may have used any of our builds. Put on one zero, their energies agreed within 0.13 meV per atom in nine of ten, but about one magnetic run in fifty ended in another state."}, "notes": ["DFT took every step of the relaxation. No distortion of lower symmetry was looked for, except any that an order of spins or orbitals brings, so the crystal may be unstable against one.", "The hull is built from a list of measured and predicted phases of these elements, in the same method. Most of those were relaxed by a learned potential and then loosely by DFT, which in a few left the potential's cell as it was.", "In our tests the cohesive energies of 22 transition metals missed by 0.4 eV per atom on average, and a compound carries its elements' errors in proportion.", "The formation energy leaves out zero-point energy, which matters with so much hydrogen, and in our tests those of compounds rich in N–H bonds lay 0.06 to 0.19 eV per atom below their measured enthalpies.", "The cohesive energy is relative to free atoms, and not to free molecules.", "An organic compound can lie far above the hull and still keep, since its bonds change only over high barriers.", "The groups are judged by their atoms' distances, and leave out bonds to metals.", "A label such as C1 counts that element's sites, in the structure's order.", "The formation energy is relative to fcc Cu, graphite, O₂ molecules, N₂ molecules, H₂ molecules and Cl₂ molecules.", "Without a U, the gap in r²SCAN+rVV10 of a compound with moments on an open d shell can be several times too narrow.", "r²SCAN+rVV10 can choose the wrong magnetic order, or give one to a crystal that really has none."], "caution": "Some of these results are doubtful; see the notes after them.", "structure": {"cell": {"a": 6.454, "b": 9.39, "c": 12.528, "alpha": 101.97, "beta": 106.5, "gamma": 105.25}, "sites": [["Cu", "2i", 0.2033, 0.431, 0.4394], ["C", "2i", 0.0437, 0.4702, 0.2073], ["C", "2i", 0.0109, 0.2034, 0.2053], ["C", "2i", 0.3938, 0.6562, 0.6741], ["C", "2i", 0.3099, 0.3835, 0.6703], ["O", "2i", 0.2072, -0.0199, 0.6086], ["O", "2i", 0.3165, 0.8652, 0.0754], ["N", "2i", 0.0323, 0.6864, 0.8455], ["N", "2i", 0.051, 0.9371, 0.871], ["N", "2i", 0.0032, 0.4473, 0.8673], ["N", "2i", 0.1561, 0.5333, 0.3191], ["N", "2i", 0.1052, 0.2353, 0.3182], ["N", "2i", 0.3218, 0.6286, 0.5611], ["N", "2i", 0.217, 0.3247, 0.557], ["N", "2i", 0.397, 0.5409, 0.7245], ["N", "2i", 0.3329, 0.2984, 0.7436], ["N", "2i", 0.4664, 0.7998, 0.751], ["H", "2i", -0.0246, 0.3339, 0.8303], ["H", "2i", 0.0399, 1.0278, 0.8412], ["H", "2i", 0.1104, 0.7262, 0.9348], ["H", "2i", 0.1989, 0.6507, 0.3418], ["H", "2i", 0.1477, 0.9594, 0.9558], ["H", "2i", 0.1379, 0.1428, 0.3406], ["H", "2i", 0.1369, 0.499, 0.9443], ["H", "2i", 0.1441, 0.2072, 0.5312], ["H", "2i", 0.3249, 0.7265, 0.5381], ["H", "2i", 0.2016, -0.0919, 0.6539], ["H", "2i", 0.3087, 0.8628, 0.1517], ["H", "2i", 0.4431, 0.8302, 0.0678], ["H", "2i", 0.265, 0.181, 0.7077], ["H", "2i", 0.3632, 0.009, 0.6076], ["H", "2i", 0.5471, 0.8894, 0.7266], ["H", "2i", 0.4747, 0.5774, 0.814], ["H", "2i", 0.3708, 0.3436, 0.8305], ["H", "2i", 0.4626, 0.1895, 0.1628], ["Cl", "2i", 0.2523, 0.9125, 0.3225], ["Cl", "2i", 0.3617, 0.2957, 1.0059]], "relaxed_in": "r²SCAN+rVV10", "before_relaxation": {"source": "a measured one from the Crystallography Open Database", "space_group": "P-1", "cell": {"a": 6.801, "b": 9.582, "c": 12.338, "alpha": 105.12, "beta": 104.71, "gamma": 101.26}, "sites": [["Cu", "2i", 0.2057, 0.447, 0.4402], ["C", "2i", 0.0208, 0.4685, 0.2054], ["C", "2i", 0.0252, 0.2139, 0.2069], ["C", "2i", 0.3742, 0.6794, 0.6769], ["C", "2i", 0.379, 0.4225, 0.6772], ["O", "2i", 0.2822, 0.0202, 0.6166], ["O", "2i", 0.2865, 0.8516, 0.0864], ["N", "2i", 0.0235, 0.6847, 0.8477], ["N", "2i", 0.0387, 0.9281, 0.868], ["N", "2i", 0.0452, 0.4593, 0.8726], ["N", "2i", 0.1165, 0.5305, 0.3166], ["N", "2i", 0.1227, 0.2517, 0.3185], ["N", "2i", 0.2804, 0.6416, 0.5637], ["N", "2i", 0.3008, 0.3591, 0.5628], ["N", "2i", 0.4205, 0.575, 0.7299], ["N", "2i", 0.4307, 0.349, 0.7529], ["N", "2i", 0.434, 0.82, 0.7512], ["H", "2i", 0.004, 0.375, 0.836], ["H", "2i", 0.048, 0.993, 0.84], ["H", "2i", 0.076, 0.721, 0.935], ["H", "2i", 0.1, 0.638, 0.344], ["H", "2i", 0.134, 0.952, 0.94], ["H", "2i", 0.17, 0.164, 0.345], ["H", "2i", 0.177, 0.52, 0.942], ["H", "2i", 0.262, 0.254, 0.533], ["H", "2i", 0.279, 0.724, 0.543], ["H", "2i", 0.283, 0.053, 0.691], ["H", "2i", 0.292, 0.874, 0.169], ["H", "2i", 0.328, 0.803, 0.036], ["H", "2i", 0.376, 0.248, 0.716], ["H", "2i", 0.408, 0.012, 0.587], ["H", "2i", 0.432, 0.913, 0.721], ["H", "2i", 0.474, 0.613, 0.819], ["H", "2i", 0.478, 0.403, 0.823], ["H", "2i", 0.498, 0.145, 0.177], ["Cl", "2i", 0.1559, 0.9033, 0.3382], ["Cl", "2i", 0.3714, 0.2807, 0.9959]]}}, "values": {"formation_energy_eV_per_atom": -0.458, "energy_above_hull_meV_per_atom": 53, "cohesive_energy_eV_per_atom": 4.06, "band_gap_eV": 1.97, "gap_is_direct": false, "least_direct_gap_eV": 2.0, "density_g_per_cm3": 1.85, "volume_Å3_per_atom": 9.04, "magnetic_order": "antiferromagnetic", "kind_of_order_is_decided_in_this_method": false, "net_moment_μB_per_formula_unit": 0.0, "covalent_groups_of_non_metals_per_formula_unit": {"C2H7N5": 2, "H2O": 2}, "dimensions_of_bonding": 0, "is_polar": false, "nearest_neighbours_Å": {"O–H": 0.97, "N–H": 1.01, "C–N": 1.3, "Cu–N": 1.94, "H–Cl": 2.12}, "neighbours": {"Cu": "4 N at 1.94 Å [CuN₄ square]", "C1, C2, C3 and C4": "3 N at 1.30 to 1.38 Å", "O1 and O2": "2 H at 0.97 to 0.98 Å (105 to 107° apart)", "N1 and N8": "1 H at 1.03 Å and 2 C at 1.36 to 1.38 Å (C–N–C 127 to 128°)", "N2, N3, N9 and N10": "2 H at 1.01 to 1.02 Å (114 to 118° apart) and 1 C at 1.34 to 1.36 Å", "N4, N5, N6 and N7": "1 H at 1.02 Å, 1 C at 1.30 Å and 1 Cu at 1.94 Å (C–N–Cu 128 to 129°)", "H1, H4, H6, H15, H17 and H18": "1 N at 1.01 to 1.02 Å, facing 1 Cl at 2.28 to 2.46 Å (N–H···Cl 147 to 177°)", "H2": "1 N at 1.01 Å, facing 1 Cl at 2.63 Å (N–H···Cl 138°)", "H3 and H13": "1 N at 1.02 to 1.03 Å, facing 1 O at 1.84 to 1.91 Å (N–H···O 155 to 159°)", "H5": "1 N at 1.01 Å, facing 1 O at 2.08 Å (N–H···O 144°)", "H7": "1 N at 1.01 Å, facing 1 N at 2.76 Å (N–H···N 113°, beyond van der Waals contact)", "H8": "1 N at 1.02 Å, facing 1 O at 2.38 Å (N–H···O 136°)", "H9": "1 N at 1.02 Å, facing 1 O at 2.74 Å (N–H···O 136°, beyond van der Waals contact)", "H10": "1 O at 0.97 Å, facing 1 N at 2.25 Å (O–H···N 128°)", "H11, H12 and H14": "1 O at 0.98 Å, facing 1 Cl at 2.20 to 2.25 Å (O–H···Cl 158 to 164°)", "H16": "1 N at 1.03 Å, facing 1 Cl at 2.12 Å (N–H···Cl 167°)", "Cl1": "3 H (1 at 2.24, 1 at 2.25 and 1 at 2.28 Å)", "Cl2": "1 H at 2.12 Å"}, "shortest_distances_of_other_pairs_Å": {"Cu–Cu": 3.45}, "lowest_mixture_of_other_formulas": [{"formula": "NH4Cl", "space_group": "P-43m", "share_of_atoms": 0.324, "formation_energy_eV_per_atom": -0.706, "structure_is_from": "the Materials Project"}, {"formula": "NH4CH2O2N", "space_group": "Ibam", "share_of_atoms": 0.297, "formation_energy_eV_per_atom": -0.731, "structure_is_from": "the Materials Project"}, {"formula": "C3H6N6", "space_group": "P2_1/c", "share_of_atoms": 0.27, "formation_energy_eV_per_atom": -0.23}, {"formula": "N2", "space_group": "P4_2/mnm", "share_of_atoms": 0.054, "formation_energy_eV_per_atom": -0.047, "structure_is_from": "the Materials Project"}, {"formula": "C", "share_of_atoms": 0.027}, {"formula": "Cu", "share_of_atoms": 0.027}], "energy_above_that_mixture_meV_per_atom": 53}, "measured": ["The calculation began from the structure of COD 1541694 (Inorganica Chimica Acta 77, 113, 1983).", "Measured: volume 9.74 Å³/atom (diffraction)."], "notes_on_the_results": {"notes": ["The lowest orders that were compared lie within 1 meV per magnetic atom of each other, so in this method the crystal would order only below about 10 K, if at all, unless other pairs of spins couple more strongly.", "The crystal's relaxation moved far from the starting structure.", "Its volume ends 7% smaller than in the measured structure from which it began. The calculation leaves out thermal and zero-point expansion.", "Through its 4 N, Cu shares corners with 4 C. Through its 3 N, each C shares corners with 1 Cu and 1 C (C–N–C 127 to 128°). That count leaves out O and Cl.", "The strongest bonds, judged by their lengths, form separate CuC₄N₁₀H₁₄ and H₂O groups and single Cl atoms, and the shortest contact between those is O–H at 1.84 Å. Between atoms other than H it is O–N at 2.80 Å.", "Started from a learned potential's guess instead, DFT ends with 12 of the 74 atoms over 0.15 Å from the places that are given, by up to 1.06 Å for H, in a cell that is strained by up to 2%. That is 14 meV higher for all 74 atoms together.", "The magnetic order is undecided, since the lowest states are too close to rank with confidence.", "The band gap is indirect, from Γ to the zone-boundary point k = (0.5, −0.5, 0). The least direct gap lies at Γ. Here k is in the reciprocal axes of the conventional cell."]}, "run_times": {"relaxation_and_ground_state": ["The learned potential PET-MAD, first guess at the structure, which DFT may not use (74 atoms): 88 s on 4 vCPUs (AMD EPYC).", "r²SCAN+rVV10 single point, 53 runs: from 7 s (74 atoms, 12 k-points, spin-polarised, light settings) to 1.9 min (148 atoms, 32 k-points, spin-polarised, light settings) on 16 vCPUs, summing to 29 min.", "r²SCAN+rVV10 relaxation, 11 runs (spin-polarised): from 31 s (74 atoms, 12 k-points, 2 steps) to 4.3 min (148 atoms, 8 k-points, 16 steps) on 16 vCPUs, summing to 20 min.", "r²SCAN+rVV10 single point with band energies, 2 runs (74 atoms, 72 k-points, spin-polarised): 4.3 min (bands at 94 k-points) and 4.5 min (bands at 29 k-points) on 16 vCPUs (Intel Xeon).", "Together these used 16 vCPU-hours."]}}